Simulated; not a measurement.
{"formula": "SiTe", "space_group": "Cmc2_1", "property": "piezoelectric response", "method": {"name": "r²SCAN+rVV10, from the Berry phases and stresses of strained cells, the Born charges and the vibrations at Γ, at 0 K, with the response to a field in r²SCAN", "program": "dft", "known_error": "In our tests of r²SCAN on three crystals like wurtzite, d₃₃ was 2 to 20% from the measured one, and a soft crystal's coefficients, or those whose electrons' and atoms' parts largely cancel, can be much further off."}, "notes": ["The coefficients are the independent ones of one domain, in Voigt's notation, with x along a and y in the plane of a and b. e is for a held strain, and d for a free crystal. Both change sign in the inverted crystal.", "The values leave out spin–orbit coupling.", "The remaining notes are on the crystal's structure and ground state.", "Without spin–orbit coupling, a narrow gap in r²SCAN+rVV10 of a compound of Sb, Te, Hg or Tl can be too wide as well as too narrow."], "structure": {"cell": {"a": 3.839, "b": 14.69, "c": 4.066}, "sites": [["Si", "4a", 0, 0.0414, 0], ["Te", "4a", 0, 0.3496, 0.3936]], "relaxed_in": "r²SCAN+rVV10", "starting_structure": "a calculated one from the Alexandria database"}, "values": {"largest_longitudinal_e_C_per_m2": 0.4, "largest_longitudinal_d_pC_per_N": 8.4, "largest_shear_d_pC_per_N": 21.7, "size_of_hydrostatic_d_pC_per_N": 9.1, "largest_longitudinal_g_mV_m_per_N": 63.1, "largest_thickness_coupling_k2_percent": 1.2, "largest_shear_thickness_coupling_k2_percent": 3.5, "largest_clamped_film_e31f_C_per_m2": 0.29, "largest_harvesting_figure_GPa": 0.94, "e_C_per_m2": {"e15": -0.2, "e24": 0.13, "e31": 0.05, "e32": -0.19, "e33": -0.4}, "d_pC_per_N": {"d15": -21.8, "d24": 13.2, "d31": 2.0, "d32": -7.6, "d33": -3.5}, "elastic_constants_GPa": {"C11": 113, "C12": 21.0, "C13": 5.0, "C22": 27.3, "C23": 6.4, "C33": 102, "C44": 9.8, "C55": 9.3, "C66": 25.5}}, "ground_state": {"method": "r²SCAN+rVV10", "program": "dft", "energy_above_hull_meV_per_atom": 58, "magnetic_order": "none"}, "notes_on_the_results": {"notes": ["The longitudinal e is largest in size along c, at −0.40 C/m². Of that, −0.15 comes from the electrons with the atoms held, and −0.25 from the atoms' shifts, to which the vibration at 69 cm⁻¹ (52% Si and 48% Te, by kinetic energy) gives −0.17.", "A plate's most nearly longitudinal thickness vibration has a coupling k² of up to 1.2%, with the plate's normal along (x, y, z) = (0.59, 0.00, 0.81). Along it, the static permittivity with the cell held is 15.1, and the stiffness against stretching is 67 GPa. A shear thickness vibration's k² is up to 3.5%, with the normal along a. Its motion is along (x, y, z) = (0.00, 0.00, 1.00), with an e of 0.20 C/m² in size and a stiffness at zero field of 9.3 GPa. The static permittivity along that normal is 13.7.", "In a film that its substrate holds in the plane, the transverse coefficient e₃₁,f, which is the charge on its faces for a stretch in the plane, is up to 0.29 C/m² in size, with the film's normal along (x, y, z) = (0.00, 0.94, 0.34). With that normal, e₃₁,f is −0.29 C/m² for a stretch along (x, y, z) = (0.00, −0.34, 0.94), against +0.04 for one across that. Of the −0.29, 0.00 comes from the electrons with the atoms held, and −0.29 from the atoms' shifts, to which the vibration at 58 cm⁻¹ (99% Te, by kinetic energy) gives −0.23. The harvesting figure e₃₁,f²/ε is up to 0.94 GPa, with the normal along (x, y, z) = (0.00, 0.95, 0.32), where the film's relative permittivity is 10.1.", "In size, the largest longitudinal d is 8.4 pC/N, along (x, y, z) = (0.77, 0.00, 0.64). The largest voltage coefficient g of a plate with electrodes on its faces, which is d over the free crystal's permittivity, both along its normal, is 63.1 mV m/N, along (x, y, z) = (0.79, 0.00, 0.62). The largest shear coefficient of any cut is 21.7 pC/N in size, with the field along a, and the shear in a plane that contains the field. The hydrostatic coefficient, which is the polarisation that an equal pressure on all sides gives, is 9.1 pC/N in size. For a field along the polar axis, in whichever sense gives the larger result, the least of the three principal strain coefficients is −2.0 pC/N.", "The remaining notes are on the crystal's structure and ground state.", "The crystal's relaxation began in space group P2_1 with 4 atoms in the primitive cell, and ended within 0.03 Å of the higher symmetry of space group Cmc2_1."]}, "run_times": {"this_property": ["r²SCAN+rVV10 finite-difference Γ-point phonons with their ground state (4 atoms, 336 k-points): 24 s on 16 vCPUs (AMD EPYC).", "r²SCAN DFPT permittivity and Born charges with their ground state (4 atoms, 336 k-points, further k-points of its own for the field's response): 28 s on 16 vCPUs (AMD EPYC).", "r²SCAN+rVV10 single point with Berry-phase polarisation (4 atoms, 1,584 k-points): 27 s on 4 vCPUs (AMD EPYC).", "r²SCAN+rVV10 single point with Berry-phase polarisation, 6 runs (4 atoms, 1,584 k-points): 13 to 40 s each on 16 vCPUs (AMD EPYC), summing to 1.9 min.", "Together these used 46 vCPU-minutes."]}}